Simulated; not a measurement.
{"formula": "CsOsTaO6", "space_group": "Imma", "property": "plasma frequency and Fermi velocity", "method": {"name": "r²SCAN", "program": "The DFT code and BoltzTraP2 26.3.1", "known_error": "In our tests on 28 metals, its plasma frequencies missed the measured ones by 13% in the median and were mostly too high, most of all in the magnets Fe and FeSn, at 1.7 and 2.6 times the measured."}, "notes": ["BoltzTraP2 interpolated the bands from 6346 irreducible k-points. The sums over the Fermi surface are at 300 K, without spin–orbit coupling. The plasma frequency is Drude's, unscreened. All electrons are taken to have one mean free path λ, which isn't calculated. Correlations that make electrons heavier are left out.", "These are the figures of the magnetic order that is given, and can change much with that order.", "The remaining notes are on the crystal's structure and ground state.", "Without a U, r²SCAN can turn an insulating oxide or halide with moments into a metal.", "The magnetic orders were compared without spin–orbit coupling, which is strong on Os, and can change which is lowest.", "r²SCAN can give a metal moments that are too large, or that the real one lacks, and can choose the wrong order."], "caution": "The crystal's structure or ground state is in some doubt; see the notes after the results.", "values": {"plasma_frequency_eV": 1.01, "rms_fermi_velocity_1e5_m_per_s": 0.99, "resistivity_times_mean_free_path_1e-16_ohm_m2": 68.6, "lowest_plasma_frequency_eV": 0.45, "highest_plasma_frequency_eV": 1.54, "resistivity_times_mean_free_path_along_best_axis_1e-16_ohm_m2": 41.2, "resistivity_times_mean_free_path_along_worst_axis_1e-16_ohm_m2": 191, "spin_polarisation_of_current_percent": 100}, "structure": {"cell": {"a": 7.23, "b": 7.381, "c": 10.348}, "sites": [["Cs", "4e", 0, 0.25, 0.6247], ["Os", "4c", 0.25, 0.25, 0.25], ["Ta", "4a", 0, 0, 0], ["O", "4e", 0, 0.25, 0.3118], ["O", "4e", 0, 0.25, 0.9357], ["O", "16j", 0.1923, 0.0686, 0.1268]], "relaxed_in": "r²SCAN", "starting_structure": "a calculated one from the Alexandria database"}, "ground_state": {"method": "r²SCAN", "program": "dft", "energy_above_hull_meV_per_atom": 7, "magnetic_order": "ferromagnetic", "kind_of_order_is_decided_in_this_method": false}, "notes_on_the_results": {"notes": ["The plasma frequency is 1.54 eV along a, 0.70 along b and 0.45 along c, with a root mean square of 1.01.", "The resistivity times λ is 41.2 × 10⁻¹⁶ Ω m² along a, 70.4 along b and 191 along c, with a harmonic mean of 68.6.", "The mean plasma frequency is 1.01 eV for the majority spin and 0.00 eV for the minority spin, which add in squares. In these sums the two spins have 0.60 and 0.00 states per eV and atom. With one relaxation time, the current's spin polarisation is 100%, in favour of the majority spin.", "The remaining notes are on the crystal's structure and ground state.", "The magnetic order is undecided, since the lowest states are too close to rank with confidence."]}, "run_times": {"this_property": ["r²SCAN single point with band energies, 23 runs (18 atoms, 384 k-points, spin-polarised): from 14 s (bands at 58 k-points) to 2.8 min (bands at 705 k-points) on 16 vCPUs, summing to 33 min.", "BoltzTraP2, band interpolation and Boltzmann transport, 5 runs (18 atoms, 8 bands): from 4 s (58 irreducible k-points) to 24 s (2,197 irreducible k-points) on 4 vCPUs (Intel Xeon), summing to 42 s.", "BoltzTraP2, band interpolation and Boltzmann transport (18 atoms, 8 bands, 6,346 irreducible k-points): 1.9 min on 32 vCPUs (AMD EPYC).", "Together these used 9.9 vCPU-hours."]}}